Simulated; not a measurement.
{"material": "amorphous SiO₂/largely crystalline HfO₂ with an oxide layer of 75% Gd and 25% B", "family": "dipole layers between amorphous silica and largely crystalline hafnia", "design": {"dopant": "B", "codopant": "Gd", "share": 75}, "added_cations_1e14_per_cm2": {"B": 1.81, "Gd": 5.44}, "method": "Learned potentials made this structure. NEP89 quenched the two films, and PET-MAD relaxed them, and then, with every mass set to 25 u, melted the middle of the stack at 5000 K, held it at 3200 K for 4.5 ps, cooled it to 1400 K in 9 ps and then to 100 K, and relaxed it. r²SCAN in VASP at 420 eV (PAW, Γ point, dipole correction) then relaxed it for up to 12 steps, towards 0.12 eV/Å. Atoms tagged 0 stayed where the potentials put them, and those tagged 2 moved as one body. A threshold shift is the vacuum step of a blank, which is the same stack with a layer of HfO₂, less this stack's. The learned potential is poor for open 4f shells, so it melted Y in place of Gd, and only the DFT relaxation tells the two apart. There Gd is trivalent, with its 4f electrons held in the core, so their levels are left out of the gap. Our DFT code has no PAW file of Eu, Gd or Yb with 4f in the core, so VASP calculated these cells. The undoped ones are our DFT code's.", "check_against_measurements": "This method missed its check: for six elements, differences between mean shifts were 0.32 V off, where 0.25 was allowed and predicting no change gives 0.44. That supports a large change's direction, and not its size. The other quantities are unchecked. No measured shift was compared for B. Measured with Gd alone, in other stacks: about −0.35 V from a cap of unknown dose, though +0.11 V without the gate's silicon overlayer (Caraveo-Frescas et al., Applied Physics Letters, 2012).", "limits": "There is no silicon channel, gate metal or fixed charge, and the layer was put at the interface by hand. The potentials have no explicit long-range electrostatics. PET-MAD's energies favour large dipoles more than r²SCAN's do, so it probably exaggerates differences between layers. The slab's free faces can set its gap. The melt's height is fixed by an assumed volume for each oxide, which the added thickness mostly repeats.", "note": "This is one small glass. Its step scatters from glass to glass by 0.6 to 1.2 V, depending on the layer, so only the mean of many is a prediction. A state's shares are of its weight inside VASP's PAW spheres, and another division would give other shares.", "zero_of_the_shifts": "The blank only adds HfO₂ to HfO₂, which should shift nothing, yet its vacuum step lies 0.26 ± 0.05 V from that of the stack with no layer, for an unknown cause. So the zero of these shifts is unsure by about that much, and those from the blank were mostly more negative than the measured ones.", "threshold_shift_of_all_cells_V": {"mean": -0.361, "standard_error": 0.087, "cells": 128, "mean_from_the_stack_with_no_layer": -0.096}, "r2SCAN": {"vacuum_step_hafnia_less_silica_eV": -1.006, "slab_gap_eV": 4.468, "highest_filled_state_shares": {"O": 0.93, "Si": 0.01, "Hf": 0.04, "B": 0.0, "Gd": 0.03}, "lowest_empty_state_shares": {"O": 0.16, "Si": 0.0, "Hf": 0.73, "B": 0.0, "Gd": 0.11}, "threshold_shift_V": -0.582, "largest_force_left_eV_per_angstrom": 0.396, "dopants": {"B": {"effective_coordination_number": 2.99, "oxygen_bond_angstrom": 1.371, "share_of_its_oxygens_on_Si": 0.67, "share_of_its_oxygens_on_Hf": 0.17}, "Gd": {"effective_coordination_number": 5.09, "oxygen_bond_angstrom": 2.27, "share_of_its_oxygens_on_Si": 0.23, "share_of_its_oxygens_on_Hf": 0.68}}, "Si_O_Si_bridges": 43, "oxygens_on_one_Si": 10, "O_O_bonds": 0}, "structure_from_the_learned_potentials": {"cell_angstrom": [10.5, 10.5, 29.0], "elements": "O Si O O Si O O O O O O O Si Si O O Si Si O O Si O O O O O O Si Si O Si Si O Si Si Si O Si O O O Si Si O O O O O Si Si O O Si Si O O O O O O Si O O O O Si O O O O Si O O O O Hf O O Hf O O O O O O O Hf O O O O O O Hf O O O O Hf O O O Hf Hf O O Hf Hf O O O O O O O O Hf O Hf O Hf Hf O Hf O Hf O Hf O Hf Hf O Hf O O Hf O Hf Hf O O Hf O Hf O O B O Gd Gd O B O Gd O O Gd O O Gd O O O Gd", "tags": "11101010001001110000010010011111101100010101111100010010000101001011001012222211221111222121212211221211112221111112122212222121211121212221121111111111111111111111", "positions_angstrom": [[2.188, 4.684, 10.335], [1.868, 8.18, 12.224], [7.573, 2.952, 14.793], [10.174, 3.996, 5.263], [7.26, 1.578, 11.617], [6.128, 1.006, 5.74], [8.396, 1.409, 12.761], [4.032, 7.667, 8.364], [0.287, 7.834, 7.578], [8.171, 8.088, 7.928], [5.314, 1.528, 9.9], [9.475, 1.37, 5.654], [5.433, 10.312, 6.635], [3.451, 3.997, 9.562], [9.733, 8.63, 9.912], [3.278, 0.983, 11.507], [9.619, 8.668, 8.328], [2.504, 10.096, 6.896], [2.319, 4.42, 5.641], [2.261, 8.677, 6.094], [0.765, 8.012, 6.034], [6.853, 7.138, 9.972], [1.303, 0.606, 6.523], [10.314, 9.224, 5.423], [8.134, 8.091, 12.03], [5.412, 8.695, 6.317], [7.575, 3.194, 5.564], [0.194, 5.847, 12.796], [4.725, 0.476, 10.957], [4.82, 4.427, 10.34], [6.747, 7.257, 11.622], [8.63, 1.801, 14.352], [10.204, 4.014, 9.824], [4.936, 7.294, 7.06], [5.71, 4.331, 11.729], [0.902, 3.835, 10.89], [6.409, 2.52, 7.867], [6.594, 1.3, 8.928], [6.242, 6.45, 7.507], [3.049, 2.42, 9.634], [8.523, 5.543, 8.486], [9.632, 8.047, 11.406], [10.264, 0.127, 6.307], [7.762, 1.17, 10.079], [9.792, 5.866, 14.112], [2.846, 8.99, 13.177], [5.934, 0.62, 12.116], [5.612, 8.004, 12.476], [9.132, 2.937, 5.971], [0.816, 5.0, 5.895], [6.099, 10.469, 8.118], [2.403, 8.098, 10.629], [6.217, 2.586, 6.242], [9.75, 4.507, 8.36], [10.002, 6.467, 11.448], [9.269, 3.171, 7.575], [0.504, 5.069, 7.493], [4.152, 6.164, 6.183], [0.719, 6.55, 5.33], [4.522, 9.531, 10.27], [3.755, 4.588, 6.414], [6.822, 3.127, 11.599], [2.544, 9.824, 8.488], [3.454, 4.271, 7.978], [0.331, 8.805, 12.211], [7.463, 6.754, 8.5], [6.611, 5.66, 12.02], [10.18, 2.307, 14.629], [3.888, 0.28, 6.494], [4.923, 3.544, 5.915], [3.351, 8.73, 9.449], [9.679, 10.195, 7.77], [9.09, 9.613, 18.038], [2.724, 2.375, 21.717], [10.499, 2.366, 21.912], [4.129, 7.616, 22.207], [2.757, 0.618, 23.668], [8.008, 0.618, 23.669], [10.382, 4.063, 18.341], [6.607, 0.604, 19.932], [10.492, 5.863, 21.916], [8.002, 4.117, 23.683], [1.575, 3.607, 15.3], [6.465, 5.644, 17.46], [1.222, 9.587, 17.991], [6.618, 4.209, 19.683], [9.375, 4.113, 22.208], [2.752, 4.115, 23.678], [0.318, 0.611, 23.727], [1.409, 7.578, 19.7], [2.716, 5.86, 21.72], [4.796, 3.943, 12.997], [7.966, 5.861, 21.722], [7.714, 5.928, 19.5], [7.975, 2.377, 21.722], [10.499, 9.361, 21.908], [3.911, 0.572, 20.075], [3.938, 4.072, 19.909], [1.466, 2.366, 23.3], [8.005, 7.614, 23.673], [3.844, 7.584, 20.105], [5.564, 7.621, 23.737], [5.236, 7.623, 17.425], [7.984, 9.315, 16.267], [1.325, 5.747, 17.702], [9.197, 2.308, 18.228], [4.128, 4.117, 22.207], [6.717, 2.369, 23.304], [5.245, 9.366, 21.916], [8.382, 0.402, 15.173], [4.098, 9.312, 18.083], [9.959, 4.072, 16.246], [9.04, 7.655, 20.002], [9.136, 4.117, 20.041], [6.597, 7.63, 19.204], [0.314, 7.614, 23.732], [5.188, 4.102, 18.171], [5.568, 0.617, 23.73], [9.38, 7.612, 22.204], [5.561, 4.117, 23.736], [7.738, 9.352, 19.61], [4.134, 0.619, 22.204], [2.753, 7.614, 23.675], [6.712, 5.866, 23.308], [5.25, 2.37, 21.915], [7.733, 2.409, 19.604], [5.242, 5.869, 21.921], [5.212, 0.595, 18.484], [2.723, 9.364, 21.719], [2.591, 5.938, 19.566], [2.615, 9.268, 19.576], [9.118, 5.727, 18.045], [1.465, 9.361, 23.3], [9.17, 7.739, 16.188], [7.975, 9.364, 21.72], [2.504, 2.368, 19.645], [0.311, 4.113, 23.734], [9.385, 0.613, 22.202], [6.715, 9.366, 23.302], [6.609, 9.751, 17.75], [1.39, 4.111, 19.724], [1.461, 5.861, 23.304], [3.96, 5.909, 17.986], [10.489, 0.636, 18.589], [9.123, 0.575, 20.116], [6.403, 8.176, 15.764], [2.523, 1.859, 10.764], [4.343, 0.88, 15.17], [8.498, 5.692, 15.791], [2.748, 1.936, 16.168], [3.951, 7.401, 15.803], [0.218, 3.366, 15.341], [6.316, 2.331, 18.017], [5.447, 2.701, 14.564], [1.39, 0.658, 19.997], [0.502, 4.318, 12.37], [4.669, 8.89, 14.181], [1.288, 2.262, 11.161], [1.63, 6.676, 12.933], [2.805, 5.551, 16.017], [1.192, 2.229, 17.889], [4.261, 3.805, 16.151], [3.798, 2.117, 18.072], [10.429, 7.668, 18.114]]}, "structure_after_r2SCAN": {"cell_angstrom": [10.5, 10.5, 29.0], "elements": "O Si O O Si O O O O O O O Si Si O O Si Si O O Si O O O O O O Si Si O Si Si O Si Si Si O Si O O O Si Si O O O O O Si Si O O Si Si O O O O O O Si O O O O Si O O O O Si O O O O Hf O O Hf O O O O O O O Hf O O O O O O Hf O O O O Hf O O O Hf Hf O O Hf Hf O O O O O O O O Hf O Hf O Hf Hf O Hf O Hf O Hf O Hf Hf O Hf O O Hf O Hf Hf O O Hf O Hf O O B O Gd Gd O B O Gd O O Gd O O Gd O O O Gd", "tags": "11101010001001110000010010011111101100010101111100010010000101001011001012222211221111222121212211221211112221111112122212222121211121212221121111111111111111111111", "positions_angstrom": [[2.237, 4.551, 10.299], [1.887, 8.091, 12.192], [7.935, 2.658, 14.566], [10.174, 3.996, 5.263], [7.379, 1.477, 11.5], [6.128, 1.006, 5.74], [8.598, 1.198, 12.484], [4.032, 7.667, 8.364], [0.287, 7.834, 7.578], [8.171, 8.088, 7.928], [5.382, 1.508, 9.965], [9.475, 1.37, 5.654], [5.433, 10.312, 6.635], [3.515, 3.906, 9.532], [9.716, 8.702, 9.913], [3.379, 0.985, 11.561], [9.619, 8.668, 8.328], [2.504, 10.096, 6.896], [2.319, 4.42, 5.641], [2.261, 8.677, 6.094], [0.765, 8.012, 6.034], [6.866, 7.094, 9.954], [1.303, 0.606, 6.523], [10.314, 9.224, 5.423], [8.223, 7.897, 12.022], [5.412, 8.695, 6.317], [7.575, 3.194, 5.564], [0.24, 5.735, 12.526], [4.792, 0.408, 10.981], [4.888, 4.312, 10.323], [6.811, 7.144, 11.585], [8.881, 1.408, 14.091], [10.216, 3.936, 9.788], [4.936, 7.294, 7.06], [5.746, 4.235, 11.726], [0.945, 3.679, 10.788], [6.409, 2.52, 7.867], [6.594, 1.3, 8.928], [6.242, 6.45, 7.507], [3.145, 2.316, 9.591], [8.523, 5.543, 8.486], [9.691, 7.963, 11.334], [10.264, 0.127, 6.307], [7.839, 1.164, 9.955], [9.652, 5.738, 13.646], [2.839, 8.906, 13.155], [6.056, 0.535, 12.084], [5.647, 7.93, 12.31], [9.132, 2.937, 5.971], [0.816, 5.0, 5.895], [6.099, 10.469, 8.118], [2.403, 8.068, 10.597], [6.217, 2.586, 6.242], [9.75, 4.507, 8.36], [10.189, 6.418, 11.132], [9.269, 3.171, 7.575], [0.504, 5.069, 7.493], [4.152, 6.164, 6.183], [0.719, 6.55, 5.33], [4.524, 9.512, 10.251], [3.755, 4.588, 6.414], [6.865, 3.0, 11.698], [2.544, 9.824, 8.488], [3.454, 4.271, 7.978], [0.343, 8.688, 12.222], [7.463, 6.754, 8.5], [6.676, 5.546, 11.972], [10.483, 1.712, 14.286], [3.888, 0.28, 6.494], [4.923, 3.544, 5.915], [3.344, 8.716, 9.434], [9.679, 10.195, 7.77], [9.377, 9.1, 17.381], [2.99, 1.82, 21.024], [10.764, 1.811, 21.218], [4.394, 7.061, 21.514], [3.022, 0.062, 22.975], [8.274, 0.063, 22.975], [10.643, 3.531, 17.711], [6.854, 0.105, 19.322], [10.758, 5.308, 21.223], [8.268, 3.562, 22.989], [1.894, 3.061, 14.677], [6.667, 5.094, 16.968], [1.52, 9.109, 17.298], [6.879, 3.643, 19.09], [9.641, 3.558, 21.514], [3.018, 3.56, 22.984], [0.584, 0.056, 23.033], [1.706, 7.07, 19.036], [2.982, 5.305, 21.027], [4.843, 3.844, 12.999], [8.232, 5.306, 21.028], [7.954, 5.384, 18.882], [8.241, 1.822, 21.028], [10.765, 8.806, 21.215], [4.152, 0.025, 19.418], [4.174, 3.501, 19.307], [1.732, 1.81, 22.606], [8.271, 7.059, 22.979], [4.157, 7.029, 19.332], [5.83, 7.066, 23.044], [5.367, 6.986, 17.054], [8.144, 8.768, 15.706], [1.581, 5.176, 17.109], [9.448, 1.784, 17.552], [4.394, 3.562, 21.513], [6.983, 1.814, 22.611], [5.511, 8.81, 21.222], [8.473, -0.013, 14.756], [4.372, 8.833, 17.43], [10.31, 3.676, 15.611], [9.305, 7.112, 19.332], [9.397, 3.557, 19.391], [6.877, 7.125, 18.599], [0.58, 7.059, 23.039], [5.409, 3.525, 17.627], [5.834, 0.062, 23.036], [9.646, 7.057, 21.511], [5.827, 3.562, 23.042], [8.017, 8.858, 18.953], [4.4, 0.064, 21.51], [3.019, 7.059, 22.981], [6.978, 5.311, 22.614], [5.515, 1.815, 21.221], [7.988, 1.87, 18.939], [5.508, 5.314, 21.228], [5.48, 0.089, 17.846], [2.989, 8.809, 21.026], [2.793, 5.382, 18.909], [2.871, 8.764, 18.885], [9.344, 5.146, 17.45], [1.731, 8.806, 22.606], [9.222, 7.166, 15.697], [8.241, 8.809, 21.026], [2.731, 1.818, 19.007], [0.577, 3.558, 23.04], [9.651, 0.058, 21.508], [6.981, 8.811, 22.608], [6.934, 9.338, 17.205], [1.632, 3.564, 19.098], [1.727, 5.306, 22.61], [4.174, 5.261, 17.388], [10.731, 0.11, 17.917], [9.386, 0.04, 19.437], [6.521, 7.614, 15.422], [2.598, 1.763, 10.722], [4.787, 0.342, 14.906], [8.507, 5.058, 15.303], [2.932, 1.332, 15.572], [4.066, 6.913, 15.42], [0.546, 2.869, 14.8], [6.565, 1.812, 17.373], [5.81, 2.223, 14.183], [1.623, 0.111, 19.328], [0.581, 4.177, 12.263], [4.738, 8.599, 14.141], [1.321, 2.103, 11.032], [1.675, 6.538, 12.804], [3.084, 4.987, 15.319], [1.426, 1.721, 17.262], [4.523, 3.242, 15.647], [4.028, 1.583, 17.474], [10.683, 7.129, 17.418]]}, "run_times": ["melt and quench of 2 cells with the learned potential PET-MAD, 64 runs (164 atoms): 2,567 to 9,556 s each on 4 vCPUs (AMD EPYC, Intel Xeon).", "r²SCAN relaxation in VASP, 128 runs (164 atoms): 756 to 5,720 s each on 16 vCPUs (AMD EPYC, Intel Xeon).", "HSE06 single point in VASP, 4 runs (164 atoms): 1,456 to 2,248 s each on 16 vCPUs (AMD EPYC, Intel Xeon)."]}